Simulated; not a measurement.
{"formula": "Cs2RuBr2Cl4", "space_group": "I4/mmm", "property": "effective masses", "method": {"name": "r²SCAN+rVV10 without spin–orbit coupling or phonons, as the bare bands' conductivity masses, averaged over each edge's carriers at 300 K", "program": "The DFT code and BoltzTraP2 26.3.1"}, "notes": ["A carrier's mass is the harmonic mean over directions.", "The distance to the next band is the least at one k-point, among the states within 0.1 eV of the edge.", "The masses are averaged over magnetic domains.", "The moments are held in their order, which a real crystal may have lost at 300 K. Another order, even of nearly the same energy, can halve or double a heavy mass.", "The remaining notes are on the crystal's structure and ground state.", "Without a U, the gap in r²SCAN+rVV10 of a compound with moments on an open d shell can be several times too narrow.", "r²SCAN+rVV10 can choose the wrong magnetic order, or give one to a crystal that really has none."], "caution": "Some of these results are doubtful; see the notes after them.", "values": {"electron_mass_mₑ": 19, "electron_masses_by_direction_mₑ": {"in the ab plane": 24, "along c": 14}, "electron_density_of_states_mass_mₑ": 13, "effective_density_of_conduction_states_at_300_K_per_cm3": 1.2e+21, "distance_to_the_next_conduction_band_of_its_spin_eV": 0.0, "hole_mass_mₑ": 5.8, "hole_masses_by_direction_mₑ": {"in the ab plane": 6.4, "along c": 4.8}, "hole_density_of_states_mass_mₑ": 4.4, "effective_density_of_valence_states_at_300_K_per_cm3": 2.4e+20, "distance_to_the_next_valence_band_of_its_spin_eV": 0.48}, "structure": {"cell": {"a": 7.354, "c": 10.05}, "sites": [["Cs", "4d", 0, 0.5, 0.25], ["Ru", "2a", 0, 0, 0], ["Br", "4e", 0, 0, 0.2494], ["Cl", "8h", 0.2249, 0.2249, 0]], "relaxed_in": "r²SCAN+rVV10", "starting_structure": "a calculated one from the Alexandria database"}, "ground_state": {"method": "r²SCAN+rVV10", "program": "dft", "energy_above_hull_meV_per_atom": 1, "magnetic_order": "antiferromagnetic", "kind_of_order_is_decided_in_this_method": false}, "notes_on_the_results": {"notes": ["The gap of these bands, 0.42 eV, is well under HSE06's, 1.70, so their edges may be other states than the real ones, or have other shapes.", "The magnetic cell is twice as large as the crystal's primitive cell. That folds the bands, so the next band can be the same one, brought from another wavevector.", "The remaining notes are on the crystal's structure and ground state.", "The magnetic order is undecided, since the lowest states are too close to rank with confidence.", "The ground state leaves out spin–orbit coupling, which is strong on Ru, and can change or remove the moments, and with them the order and any gap."], "on_the_method": {"known_error": "We have no test on magnets or on bands as narrow as its electrons' and holes', whose masses depend strongly on the functional, and whose real carriers often hop as small polarons."}}, "run_times": {"this_property": ["r²SCAN+rVV10 single point with band energies, 5 runs (18 atoms, 72 k-points, spin-polarised): from 31 s (bands at 37 k-points) to 1.7 min (bands at 320 k-points) on 16 vCPUs (Intel Xeon), summing to 5.8 min.", "BoltzTraP2, band interpolation and Boltzmann transport (18 atoms, 6 bands, 250 irreducible k-points): 3 s on 4 vCPUs (AMD EPYC).", "Together these used 92 vCPU-minutes."]}}